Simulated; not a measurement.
{"material": "amorphous SiO₂/largely crystalline HfO₂ with an oxide layer of 50% Dy and 50% Ti", "family": "dipole layers between amorphous silica and largely crystalline hafnia", "design": {"dopant": "Dy", "codopant": "Ti", "share": 50}, "added_cations_1e14_per_cm2": {"Dy": 3.63, "Ti": 3.63}, "method": "Learned potentials made this structure. NEP89 quenched the two films, and PET-MAD relaxed them, and then, with every mass set to 25 u, melted the middle of the stack at 5000 K, held it at 3200 K for 4.5 ps, cooled it to 1400 K in 9 ps and then to 100 K, and relaxed it. r²SCAN in our DFT code at 500 eV (PAW, Γ point, dipole correction) then relaxed it for up to 12 steps, towards 0.12 eV/Å. Atoms tagged 0 stayed where the potentials put them, and those tagged 2 moved as one body. The undoped stacks' and crystalline oxides' values were calculated beforehand in our DFT code, with the same PAW files. A threshold shift is the vacuum step of a blank, which is the same stack with a layer of HfO₂, less this stack's. The learned potential is poor for open 4f shells, so it melted Y in place of Dy, and only the DFT relaxation tells the two apart. There Dy is trivalent, with its 4f electrons held in the core, so their levels are left out of the gap.", "check_against_measurements": "This method missed its check: for six elements, differences between mean shifts were 0.32 V off, where 0.25 was allowed and predicting no change gives 0.44. That supports a large change's direction, and not its size. The other quantities are unchecked. Measured with Dy alone, in other stacks: about −0.25 V from a 1 nm cap, of which an unknown share reached the interface (Van Elshocht et al., Journal of Vacuum Science and Technology B 27, 209, 2009). Measured with Ti alone, in other stacks: about +0.25 V for 1 nm of its oxide (Maeng et al., Applied Physics Letters 96, 082905, 2010).", "limits": "There is no silicon channel, gate metal or fixed charge, and the layer was put at the interface by hand. The potentials have no explicit long-range electrostatics. PET-MAD's energies favour large dipoles more than r²SCAN's do, so it probably exaggerates differences between layers. The slab's free faces can set its gap. The melt's height is fixed by an assumed volume for each oxide, which the added thickness mostly repeats.", "note": "This is one small glass. Its step scatters from glass to glass by 0.6 to 1.2 V, depending on the layer, so only the mean of many is a prediction. A state's shares are as our DFT code divides it among the atoms, and another division would give other shares.", "caution": "Some of these results are doubtful; see the notes after them.", "zero_of_the_shifts": "The blank only adds HfO₂ to HfO₂, which should shift nothing, yet its vacuum step lies 0.26 ± 0.05 V from that of the stack with no layer, for an unknown cause. So the zero of these shifts is unsure by about that much, and those from the blank were mostly more negative than the measured ones. This layer's mean shift is negative from the blank and positive from the stack with no layer, so the calculation doesn't show which way it moves a threshold.", "threshold_shift_of_all_cells_V": {"mean": -0.219, "standard_error": 0.068, "cells": 127, "mean_from_the_stack_with_no_layer": 0.053}, "r2SCAN": {"vacuum_step_hafnia_less_silica_eV": -0.838, "slab_gap_eV": 3.176, "highest_filled_state_shares": {"O": 0.95, "Si": 0.0, "Hf": 0.05, "Ti": 0.0, "Dy": 0.0}, "lowest_empty_state_shares": {"O": 0.23, "Si": 0.0, "Hf": 0.02, "Ti": 0.72, "Dy": 0.02}, "threshold_shift_V": -0.438, "largest_force_left_eV_per_angstrom": 0.118, "dopants": {"Dy": {"effective_coordination_number": 5.16, "oxygen_bond_angstrom": 2.278, "share_of_its_oxygens_on_Si": 0.25, "share_of_its_oxygens_on_Hf": 0.55}, "Ti": {"effective_coordination_number": 4.49, "oxygen_bond_angstrom": 1.882, "share_of_its_oxygens_on_Si": 0.25, "share_of_its_oxygens_on_Hf": 0.44}}, "Si_O_Si_bridges": 45, "oxygens_on_one_Si": 6, "O_O_bonds": 0}, "structure_from_the_learned_potentials": {"cell_angstrom": [10.5, 10.5, 29.0], "elements": "O O O O O O Si O Si Si Si O O O O O Si Si Si O O O O O O Si Si Si O O O Si O O O O Si O O O O Si O O O O Si Si O O Si Si O O Si O O O O O Si Si Si Si O O O Si O O O Si O O Hf O O Hf Hf Hf O O O Hf O O O O Hf O O O Hf O O Hf O O O O Hf O Hf O O Hf O O O O O O Hf Hf Hf O Hf Hf O O O Hf Hf O Hf O O O Hf O Hf O O O O O O O O Hf Hf O O Hf Ti O Dy O O O Dy O O Dy O O Ti O O O O Dy Ti O Ti O", "tags": "0100011001001011101011011001110111101000011011110111000011000001101010102222111211211221221221212221112212222111221111111222111212112121212222111111111111111111111111", "positions_angstrom": [[2.609, 7.785, 8.186], [6.128, 5.622, 11.723], [5.663, 5.964, 8.403], [4.306, 8.141, 6.237], [8.296, 1.01, 6.074], [8.336, 10.209, 12.417], [8.723, 3.207, 10.932], [8.242, 5.737, 7.398], [5.286, 4.387, 8.336], [9.582, 5.105, 12.776], [10.488, 8.053, 6.351], [6.395, 3.799, 7.327], [2.896, 3.902, 12.34], [2.153, 3.563, 5.617], [4.959, 3.919, 9.859], [1.538, 9.972, 8.88], [2.023, 5.088, 11.666], [8.825, 5.439, 5.911], [1.313, 8.353, 8.953], [3.838, 4.085, 7.674], [4.888, 0.723, 10.306], [2.761, 6.534, 11.826], [0.274, 1.742, 5.907], [7.324, 3.831, 10.513], [5.544, 10.008, 12.505], [6.728, 1.001, 6.404], [0.624, 3.317, 6.152], [4.282, 0.046, 11.676], [7.558, 6.997, 9.738], [9.995, 10.203, 10.429], [6.477, 1.127, 8.032], [5.883, 0.131, 9.177], [9.099, 3.54, 12.5], [7.225, 10.033, 9.942], [5.398, 3.171, 12.373], [6.797, 8.0, 7.422], [0.737, 3.527, 9.316], [1.538, 8.068, 5.834], [9.853, 0.628, 8.102], [2.889, 5.972, 6.162], [6.051, 10.086, 5.98], [2.218, 8.126, 11.836], [1.033, 1.95, 9.682], [4.785, 4.361, 5.258], [3.535, 1.275, 12.485], [1.707, 4.567, 10.131], [3.908, 2.797, 12.97], [0.387, 0.497, 9.317], [9.567, 6.902, 5.613], [0.67, 5.188, 12.583], [8.472, 0.073, 10.852], [7.401, 6.62, 11.289], [9.976, 4.324, 5.582], [4.895, 9.647, 8.302], [7.15, 6.618, 8.215], [6.222, 2.207, 5.42], [1.694, 8.598, 13.292], [1.203, 7.978, 10.523], [7.487, 4.775, 5.148], [0.604, 3.731, 7.706], [3.409, 4.463, 6.14], [5.507, 8.925, 6.984], [6.265, 3.812, 5.706], [5.887, 4.104, 11.156], [3.316, 9.272, 11.377], [0.049, 7.833, 8.003], [9.773, 3.843, 9.919], [2.859, 7.511, 6.602], [8.841, 5.971, 11.636], [9.984, 9.557, 6.002], [8.493, 1.664, 10.748], [9.77, 0.587, 6.495], [8.883, 3.58, 21.838], [1.89, 8.831, 21.844], [7.133, 10.245, 22.323], [3.633, 1.185, 23.852], [0.146, 4.721, 20.174], [3.35, 0.66, 17.803], [1.825, 3.306, 19.773], [5.385, 2.332, 23.426], [1.759, 9.755, 17.973], [3.408, 4.681, 20.034], [3.638, 8.876, 23.803], [0.068, 0.642, 17.991], [7.169, 7.558, 19.846], [1.886, 6.11, 22.035], [7.136, 6.436, 23.847], [0.152, 7.449, 20.056], [7.135, 4.995, 22.322], [1.886, 3.582, 21.84], [1.387, 1.232, 16.462], [5.388, 3.578, 21.839], [3.634, 10.244, 22.326], [7.419, 4.933, 20.126], [8.885, 8.829, 21.841], [7.119, 6.052, 18.471], [0.136, 6.436, 23.849], [5.383, 0.858, 22.037], [7.135, 1.186, 23.848], [7.123, 10.043, 20.112], [0.297, 6.039, 18.553], [6.796, 4.084, 15.116], [8.884, 2.333, 23.423], [3.636, 3.627, 23.797], [5.566, 8.324, 14.776], [1.887, 7.58, 23.427], [1.885, 0.859, 22.036], [0.134, 1.187, 23.85], [3.637, 6.434, 23.848], [1.675, 4.405, 18.058], [3.658, 2.501, 17.169], [5.07, 7.16, 18.55], [0.135, 10.246, 22.326], [3.635, 4.995, 22.321], [8.938, 8.598, 19.8], [8.955, 9.893, 18.296], [5.184, 3.554, 16.261], [3.725, 5.623, 18.271], [9.96, 3.496, 15.524], [3.614, 9.493, 20.135], [3.623, 5.011, 16.331], [5.386, 7.582, 23.423], [1.885, 2.332, 23.425], [0.134, 8.877, 23.801], [5.499, 8.836, 19.68], [5.667, 4.718, 17.873], [5.216, 10.383, 18.22], [8.885, 0.856, 22.035], [1.764, 8.714, 19.732], [5.383, 8.83, 21.838], [7.258, 0.695, 18.173], [7.011, 9.222, 16.986], [5.386, 6.107, 22.033], [10.489, 2.292, 19.176], [7.132, 8.878, 23.798], [9.086, 7.307, 18.153], [7.135, 3.629, 23.799], [6.74, 0.236, 14.726], [0.132, 3.628, 23.796], [0.135, 4.996, 22.322], [8.886, 7.582, 23.426], [8.886, 6.108, 22.035], [0.192, 10.034, 20.125], [8.821, 3.497, 19.716], [8.657, 8.413, 16.462], [8.989, 5.636, 14.171], [7.992, 2.164, 15.229], [2.17, 7.004, 18.571], [7.687, 6.41, 16.405], [2.546, 1.547, 19.384], [1.92, 3.451, 16.062], [8.895, 1.392, 16.999], [6.33, 1.889, 16.71], [6.859, 6.45, 14.422], [10.236, 9.263, 16.138], [8.147, 8.338, 14.7], [5.588, 9.734, 15.831], [7.51, 2.128, 19.437], [8.94, 4.7, 17.994], [7.093, 7.728, 12.4], [3.744, 10.127, 15.948], [1.66, 9.582, 15.276], [9.302, 5.083, 16.054], [0.251, 5.994, 16.437], [7.027, 9.406, 13.378], [3.861, 2.952, 14.571]]}, "structure_after_r2SCAN": {"cell_angstrom": [10.5, 10.5, 29.0], "elements": "O O O O O O Si O Si Si Si O O O O O Si Si Si O O O O O O Si Si Si O O O Si O O O O Si O O O O Si O O O O Si Si O O Si Si O O Si O O O O O Si Si Si Si O O O Si O O O Si O O Hf O O Hf Hf Hf O O O Hf O O O O Hf O O O Hf O O Hf O O O O Hf O Hf O O Hf O O O O O O Hf Hf Hf O Hf Hf O O O Hf Hf O Hf O O O Hf O Hf O O O O O O O O Hf Hf O O Hf Ti O Dy O O O Dy O O Dy O O Ti O O O O Dy Ti O Ti O", "tags": "0100011001001011101011011001110111101000011011110111000011000001101010102222111211211221221221212221112212222111221111111222111212112121212222111111111111111111111111", "positions_angstrom": [[2.609, 7.785, 8.186], [6.238, 5.526, 11.785], [5.663, 5.964, 8.403], [4.306, 8.141, 6.237], [8.296, 1.01, 6.074], [8.298, 10.248, 12.45], [8.667, 3.142, 10.845], [8.242, 5.737, 7.398], [5.286, 4.387, 8.336], [9.636, 4.982, 12.689], [10.488, 8.053, 6.351], [6.395, 3.799, 7.327], [2.993, 3.796, 12.164], [2.153, 3.563, 5.617], [4.942, 3.944, 9.861], [1.518, 9.941, 8.898], [2.069, 4.99, 11.6], [8.825, 5.439, 5.911], [1.308, 8.327, 8.951], [3.838, 4.085, 7.674], [4.948, 0.669, 10.318], [2.782, 6.442, 11.766], [0.274, 1.742, 5.907], [7.327, 3.869, 10.372], [5.534, 9.849, 12.496], [6.728, 1.001, 6.404], [0.624, 3.317, 6.152], [4.316, -0.083, 11.633], [7.584, 6.959, 9.726], [9.984, 10.281, 10.48], [6.477, 1.127, 8.032], [5.919, 0.096, 9.169], [9.06, 3.45, 12.408], [7.248, 9.936, 9.907], [5.463, 3.019, 12.267], [6.797, 8.0, 7.422], [0.753, 3.475, 9.293], [1.538, 8.068, 5.834], [9.853, 0.628, 8.102], [2.889, 5.972, 6.162], [6.051, 10.086, 5.98], [2.254, 8.034, 11.765], [1.098, 1.913, 9.649], [4.785, 4.361, 5.258], [3.541, 1.145, 12.41], [1.694, 4.549, 10.067], [3.949, 2.672, 12.835], [0.387, 0.486, 9.32], [9.567, 6.902, 5.613], [0.736, 4.984, 12.553], [8.43, 0.052, 10.866], [7.503, 6.522, 11.257], [9.976, 4.324, 5.582], [4.895, 9.647, 8.302], [7.15, 6.618, 8.215], [6.222, 2.207, 5.42], [1.737, 8.514, 13.202], [1.186, 7.909, 10.502], [7.487, 4.775, 5.148], [0.604, 3.731, 7.706], [3.409, 4.463, 6.14], [5.507, 8.925, 6.984], [6.265, 3.812, 5.706], [5.921, 4.053, 11.124], [3.356, 9.157, 11.266], [0.049, 7.833, 8.003], [9.771, 3.701, 9.861], [2.859, 7.511, 6.602], [8.959, 5.872, 11.521], [9.984, 9.557, 6.002], [8.268, 1.63, 10.692], [9.77, 0.587, 6.495], [8.975, 3.352, 21.637], [1.982, 8.603, 21.644], [7.226, 10.016, 22.123], [3.726, 0.957, 23.651], [0.24, 4.508, 19.984], [3.438, 0.488, 17.675], [1.938, 3.104, 19.594], [5.477, 2.104, 23.225], [1.81, 9.624, 17.797], [3.497, 4.497, 19.861], [3.731, 8.648, 23.602], [0.103, 0.449, 17.749], [7.254, 7.327, 19.679], [1.979, 5.881, 21.835], [7.228, 6.207, 23.647], [0.246, 7.247, 19.871], [7.227, 4.766, 22.121], [1.978, 3.353, 21.64], [1.394, 1.068, 16.22], [5.48, 3.35, 21.638], [3.727, 10.016, 22.126], [7.499, 4.683, 19.929], [8.977, 8.601, 21.641], [7.176, 5.833, 18.307], [0.229, 6.207, 23.649], [5.476, 0.629, 21.837], [7.228, 0.958, 23.647], [7.232, 9.819, 19.912], [0.404, 5.831, 18.382], [6.747, 3.943, 14.868], [8.976, 2.104, 23.222], [3.729, 3.398, 23.596], [5.537, 7.999, 14.672], [1.98, 7.352, 23.227], [1.978, 0.63, 21.836], [0.227, 0.958, 23.649], [3.729, 6.205, 23.647], [1.795, 4.222, 17.902], [3.687, 2.294, 16.948], [5.135, 6.976, 18.371], [0.228, 10.018, 22.125], [3.728, 4.766, 22.121], [9.016, 8.386, 19.612], [9.014, 9.645, 18.052], [5.208, 3.404, 16.094], [3.786, 5.456, 18.098], [9.901, 3.293, 15.317], [3.708, 9.282, 19.905], [3.659, 4.858, 16.168], [5.478, 7.353, 23.223], [1.978, 2.104, 23.225], [0.227, 8.649, 23.6], [5.608, 8.638, 19.469], [5.702, 4.546, 17.706], [5.303, 10.274, 18.045], [8.978, 0.628, 21.834], [1.839, 8.536, 19.533], [5.476, 8.601, 21.638], [7.327, 0.504, 17.956], [6.969, 8.848, 17.019], [5.478, 5.878, 21.832], [10.613, 2.109, 18.899], [7.225, 8.649, 23.597], [9.189, 7.075, 17.984], [7.228, 3.4, 23.599], [6.657, -0.016, 14.802], [0.225, 3.4, 23.596], [0.227, 4.768, 22.122], [8.978, 7.353, 23.226], [8.978, 5.88, 21.835], [0.241, 9.83, 19.922], [8.939, 3.291, 19.53], [8.71, 8.218, 16.394], [9.04, 5.547, 14.06], [7.976, 2.015, 15.025], [2.245, 6.846, 18.366], [7.76, 6.197, 16.26], [2.72, 1.367, 19.283], [1.944, 3.315, 15.886], [8.94, 1.107, 16.706], [6.466, 1.876, 16.612], [6.865, 6.238, 14.293], [10.32, 8.975, 16.006], [8.121, 8.231, 14.645], [5.575, 9.345, 15.807], [7.72, 1.843, 19.264], [9.019, 4.493, 17.82], [7.229, 7.646, 12.345], [3.778, 9.833, 15.884], [1.703, 9.468, 15.167], [9.361, 4.897, 15.908], [0.392, 5.683, 16.262], [7.05, 9.26, 13.365], [3.858, 2.846, 14.422]]}, "notes_on_the_results": {"known_limit": "Where our DFT code holds a lanthanide's 4f shell in the core, it uses pslibrary's PAW files with an added f projector. That projector was set by agreement with VASP, so a repeat in VASP isn't wholly independent. "}, "run_times": ["melt and quench of 2 cells with the learned potential PET-MAD, 64 runs (166 atoms): 2,446 to 5,198 s each on 4 vCPUs (AMD EPYC, Intel Xeon).", "r²SCAN relaxation in our DFT code, 127 runs (166 atoms): 114 to 1,018 s each on 16 vCPUs (AMD EPYC, Intel Xeon).", "HSE06 single point in our DFT code, 4 runs (166 atoms): 541 to 1,932 s each on 16 vCPUs (AMD EPYC, Intel Xeon)."]}